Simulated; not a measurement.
{"step": "HCOOH* → CHOH* + O*", "covered_by": "acac*, 3 in the cell, or 1.7 a nm²", "abbreviations": {"acac": "acetylacetonate, C5H7O2"}, "face": "Rh(211)", "about": "Part of a network of reactions for the thermal atomic layer deposition of Rh on itself. The slab was cut from the crystal at rev-vdW-DF2's lattice (a = 3.811 Å), and is 8.4 Å thick, with its lowest 50% of atoms held. It has (111) terraces three atoms wide, between (100) steps. In rev-vdW-DF2's tests of this slab with Cl, CO and an adatom, a finer k-mesh than the energies' moved an energy of adsorption by up to 0.02 eV (1.3%), a wider cell (where the site was the same) by 0.006 eV (0.4%), and more held layers by 0.03 eV (1.7%), where the percentages are of those energies' mean size. The clean slab has no moment in rev-vdW-DF2, but r²SCAN+rVV10 has a magnetic state that is 2 meV an atom lower, which isn't used.", "method": "Plane-wave PAW DFT in our DFT code. rev-vdW-DF2 made the structures and vibrations, from starts that learned potentials proposed, and r²SCAN+rVV10, optB88-vdW and RPBE are single points on those structures. optB88-vdW is close kin to rev-vdW-DF2, so their agreement shows little. RPBE has no dispersion, so it binds large fragments too weakly, to the slab and to each other. A star marks what is adsorbed. Energies are electronic, with no zero-point energy unless they say so. PET-MAD ran with D3 dispersion. The slab is Rh120, with its lowest 60 atoms held, in a cell of 1.78 nm² by 25 Å, with a dipole correction. Its k-mesh is 2×2 shifted for structures and 2×2 shifted for energies, which are extrapolated from a Gaussian smearing of 0.2 eV. Each energy had a search for lower electronic states. rev-vdW-DF2's also tested for a magnet, and the other methods have spin only where it found one. In a bond or a structure the slab's atoms are marked (s) and the layer's (l), and z is from the slab's highest atom under the layer alone. Atoms count as bonded within 1.22 times the sum of their covalent radii plus 0.1 Å, and hollows of different stacking aren't told apart. Wavenumbers are with the slab held still, so by the reduced mass the stretch of a bond to one of its atoms is too low, by up to about half where that atom is much the lighter. The layer is held still too, so the stretch of a heavy atom's bond to one of its light atoms can be several times too low. The layer's copies are spectators, and whatever the equation names is added to them. Every structure has that same count, which stay whole on the slab but are arranged anew, and its energy is taken against the layer alone, as its own search arranged it, which needn't be the lowest way. What is added can squeeze the spectators into the rest of a small cell, which can cost more than on a wide face at this coverage. Only a metal atom that is added, bare or in a complex, may bond to spectators, and not if one of its ligands is their like. Any other bond to one counts as another species, and so as another step. Whether such a layer would form, or last at a process's temperature, isn't tested here. Each reactant and product is at its lowest found, in a cell of its own with the whole layer.", "the_layer_alone_in_rev-vdW-DF2": {"copies_by_their_bonds": {"C to 1 Rh (×2); O to 1 Rh (×2)": 2, "C to 1 Rh (×3); O to 1 Rh (×2)": 1}}, "search": "The learned potential PET-MAD began 18 scans and 40 guesses with the bonds half made, tried tops in 64 further arrangements of the spectators, and refined the lowest. DFT tried 3 of its lowest paths, and a lower one may exist. Moves between sites, of the spectators too, are taken to be faster than the step.", "known_errors": ["Against 15 barriers of small molecules on Ru, Rh, Ir and NiAl, derived from measurements (three are those of functionals that match molecular beams, one of them RPBE), the mean absolute error was 0.41 eV (46% of the mean size) in rev-vdW-DF2, 0.50 (55%) in r²SCAN+rVV10, 0.35 (39%) in optB88-vdW and 0.16 (18%) in RPBE. On average rev-vdW-DF2 put the 7 from the gas 0.56 eV (77%) too low, the 5 splittings on the surface 0.29 eV (31%) too low and the 3 recombinations 0.28 eV (22%) too high. In rev-vdW-DF2, 29 differences between them of over 0.2 eV (0.87 on average) were 58% off, and 86% had the right sign. So rev-vdW-DF2 missed our pass mark (0.2 eV and 25%, with differences under 50% off and 85% right in sign). RPBE met it. Trends between faces are barely tested. No measured case had a halogen, a precursor or a large ligand, or was on Mo or a silicide.", "That check is of clean faces. Among spectators only two values were checked, water's binding among O on Ru and CO's barrier to burning among O on Rh (with 0.44 of a layer, against the measured 0.5), and the mean absolute error was 0.18 eV (20% of the mean size) in rev-vdW-DF2, 0.33 (37%) in r²SCAN+rVV10, 0.18 (21%) in optB88-vdW and 0.27 (30%) in RPBE. These are too few for a pass.", "A lower arrangement may exist. A fragment that is no step's reactant has seldom had such a start.", "Of 161 random states and tops on covered faces, a search twice as long from another seed found one lower by over 0.1 eV for 29 (18%), by 1.12 eV at most, and only a higher one for 25. It found one for 1 of the 2 that had none.", "In 14 random cases with no spin in the narrower cells, VASP's r²SCAN+rVV10 gave the saddles' heights over their two ends within 0.008 eV of this program's on average (1.0% of their mean size), and 0.04 eV at worst."], "outcome": "The top is a saddle that was converged on DFT's forces, with a negative curvature along its mode. DFT relaxations from its two sides gave the structures before and after it. Those could stop at 0.05 eV/Å, so either may be a shelf and no true minimum.", "top_above_the_reactants_eV": {"covered": {"rev-vdW-DF2": 0.94, "r²SCAN+rVV10": 1.01, "optB88-vdW": 0.99}, "clean": {"rev-vdW-DF2": 0.9, "r²SCAN+rVV10": 0.94, "optB88-vdW": 0.9, "RPBE": 1.15}}, "top_above_the_free_molecule_eV": {"covered": {"rev-vdW-DF2": -0.01, "optB88-vdW": -0.02, "RPBE": 0.9, "signs": "differ, but only by RPBE's"}, "clean": {"rev-vdW-DF2": -0.1, "r²SCAN+rVV10": -0.26, "optB88-vdW": -0.12, "RPBE": 0.77}}, "top_above_the_products_eV": {"covered": {"rev-vdW-DF2": 1.18, "r²SCAN+rVV10": 1.26, "optB88-vdW": 1.19, "RPBE": 1.23, "range": "0.08 eV, 7% of their mean size (0.08 eV without RPBE)"}}, "reaction_energy_eV": {"covered": {"rev-vdW-DF2": -0.24, "r²SCAN+rVV10": -0.25, "optB88-vdW": -0.2, "signs": "agree"}}, "rise_of_the_top_from_the_clean_face_eV": {"rev-vdW-DF2": 0.09, "r²SCAN+rVV10": 0.12, "optB88-vdW": 0.11, "RPBE": 0.13, "range": "0.04 eV, 36% of their mean size (0.03 eV without RPBE)", "signs": "agree"}, "rates": {"about": "By transition-state theory, at kT/h over the highest in free energy of the top and the two sides, with no tunnelling, diffusion or count of equivalent paths. Where two fragments meet, a constant is per site, and is to be multiplied by both coverages. The adsorbate's atoms vibrate harmonically on a rigid slab, with imaginary modes and those under 50 cm⁻¹ raised to that, which understates the entropy of what is loosely bound. They leave out the layer's own vibrations and the entropy of its arrangements.", "°C": [200, 300, 400], "forward": {"rev-vdW-DF2_zero_point_change_to_the_top_eV": -0.05, "rev-vdW-DF2_prefactor_over_the_top_at_300_°C_per_s": "3.3e+11", "log10_rate_constant_per_s": {"rev-vdW-DF2": [2.1, 3.7, 4.9], "r²SCAN+rVV10": [1.3, 3.1, 4.3], "optB88-vdW": [1.5, 3.2, 4.5], "RPBE": [0.5, 2.5, 3.8], "range": [1.6, 1.2, 1.1], "range_without_RPBE": [0.8, 0.6, 0.6]}}, "backward": {"rev-vdW-DF2_zero_point_change_to_the_top_eV": 0.01, "rev-vdW-DF2_prefactor_over_the_top_at_300_°C_per_s": "2.8e+12", "log10_rate_constant_per_s": {"rev-vdW-DF2": [-0.3, 1.9, 3.5], "r²SCAN+rVV10": [-1.2, 1.2, 2.9], "optB88-vdW": [-0.4, 1.8, 3.4], "RPBE": [-0.7, 1.5, 3.1], "range": [0.9, 0.7, 0.6], "range_without_RPBE": [0.9, 0.7, 0.6]}}, "from_the_gas": {"about": "Of an ideal gas that is trapped at every collision, and then either leaves or takes this step, on 15 sites a nm². It assumes a free way to where the path begins, which may be a ready hole in the layer, so the real chance may be orders of magnitude lower.", "collisions_per_site_and_s_at_10_Pa": [12000.0, 11000.0, 10000.0], "log10_chance_per_collision_if_the_way_in_is_free": {"rev-vdW-DF2": [-4.6, -4.6, -4.5], "r²SCAN+rVV10": [-3.2, -3.4, -3.5], "optB88-vdW": [-4.5, -4.5, -4.5], "RPBE": [-14.2, -12.5, -11.3], "range": [11.0, 9.1, 7.8], "range_without_RPBE": [1.4, 1.2, 1.0]}}}, "in_rev-vdW-DF2": {"apart": {"HCOOH*": "O to 1 Rh", "CHOH*": "C to 2 Rh", "O*": "O to 2 Rh"}, "along_the_path": {"before": {"eV_against_the_top_on_the_structures_mesh": -0.89, "parting_O1–C2_Å": 1.31, "bonded": "O to 2 Rh; C to 1 Rh"}, "top": {"eV_against_the_top_on_the_structures_mesh": 0.0, "parting_O1–C2_Å": 1.99, "bonded": "O to 2 Rh; C to 1 Rh"}, "after": {"eV_against_the_top_on_the_structures_mesh": -0.58, "parting_O1–C2_Å": 2.91, "bonded": "O to 2 Rh; C to 2 Rh"}}, "at_the_top": {"bonds_to_the_slab_Å": {"O1–Rh(s)": [1.91, 2.04], "C2–Rh(s)": [1.98]}, "own_bonds_Å": {"C2–H3": 1.1, "C2–O4": 1.29, "O4–H5": 1.04}, "bader_charge_e": -0.45, "bader_charges_e": {"O1": -0.74, "C2": 0.72, "H3": 0.08, "O4": -1.14, "H5": 0.63}, "work_function_eV": {"the_layer_alone": 4.52, "with_it": 4.54}, "wavenumbers_cm-1": "254i 75 162 292 311 357 491 562 836 1044 1246 1342 1419 2457 2987", "to_the_nearest_spectators_Å": ["H5–O(l) 1.52", "H3–H(l) 3.42", "O1–H(l) 4.24"], "structure_Å": "O1 0.00 0.00 1.35; C2 -1.11 -1.59 1.79; H3 -1.97 -0.94 1.97; O4 -0.77 -2.29 2.82; H5 -0.18 -3.11 2.57; Rh(s) -0.66 1.19 0.01; Rh(s) -0.17 -1.56 0.05; O(l) 0.27 -4.48 2.08; H(l) -5.35 -0.41 1.95; H(l) 2.61 3.04 2.73"}}, "notes": ["Some of the clean face's values are from a cell of another width."], "doubts": ["The barrier to getting through the layer from the gas has no estimate here, and may be what limits this step."], "run_times": ["a search for a fragment's layers with the learned potential PET-MAD (260 atoms): 11,988 s on 16 vCPUs (AMD EPYC).", "anneals by molecular dynamics, and relaxations with a learned potential, and not DFT (162 atoms): 139 s on one shared H100.", "relaxations with a learned potential, and not DFT (162 atoms): 3 s on one shared H100.", "rev-vdW-DF2 relaxation of a slab in our DFT code, 4 runs (162 atoms): 449 to 1,946 s each on 16 vCPUs (AMD EPYC).", "rev-vdW-DF2 single point on a slab in our DFT code, with a search for lower electronic states, 4 runs (162 to 167 atoms): 250 to 1,328 s each on 16 vCPUs (AMD EPYC, Intel Xeon).", "a search for a fragment's poses with the learned potential PET-MAD (125 atoms): 779 s on 16 vCPUs (AMD EPYC).", "a search for a step's saddles with the learned potential PET-MAD, 2 runs (125 to 167 atoms): 876 to 1,543 s each on 16 vCPUs (AMD EPYC).", "a search for a fragment's poses among spectators with the learned potential PET-MAD (167 atoms): 983 s on 16 vCPUs (AMD EPYC).", "rev-vdW-DF2 search for a saddle and its ends in our DFT code, with the learned potential PET-MAD choosing the steps (167 atoms): 6,475 s on 16 vCPUs (Intel Xeon).", "r²SCAN+rVV10 single point on a slab in our DFT code, with a search for lower electronic states, 2 runs (162 to 167 atoms): 286 to 449 s each on 16 vCPUs (AMD EPYC, Intel Xeon).", "optB88-vdW single point on a slab in our DFT code, with a search for lower electronic states, 2 runs (162 to 167 atoms): 106 to 152 s each on 16 vCPUs (AMD EPYC).", "RPBE single point on a slab in our DFT code, with a search for lower electronic states, 2 runs (162 to 167 atoms): 72 to 128 s each on 16 vCPUs (AMD EPYC, Intel Xeon).", "rev-vdW-DF2 force constants of an adsorbate by finite differences in our DFT code (167 atoms): 1,463 s on 16 vCPUs (AMD EPYC)."]}